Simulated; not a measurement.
{"formula": "PdAu4Zn", "space_group": "C2/m", "property": "band gap", "method": {"name": "HSE06, without phonons or spin–orbit coupling", "program": "dft", "known_error": "In our tests HSE06 closed several narrow gaps, of up to 0.3 eV, and an optical one of 0.75 eV. A zero can also be false where the real crystal has a lower symmetry."}, "values": {"band_gap_eV": 0.0, "band_gap_with_spin_orbit_eV": null}, "structure": {"cell": {"a": 4.87, "b": 8.864, "c": 4.807, "beta": 107.65}, "sites": [["Pd", "2a", 0, 0, 0], ["Au", "4g", 0, 0.3382, 0], ["Au", "4h", 0, 0.1626, 0.5], ["Zn", "2d", 0, 0.5, 0.5]], "relaxed_in": "r²SCAN", "starting_structure": "a calculated one from the Alexandria database"}, "ground_state": {"method": "r²SCAN", "program": "dft", "energy_above_hull_meV_per_atom": 53, "band_gap_eV": 0.0, "band_gap_with_spin_orbit_eV": 0.0, "magnetic_order": "none"}, "notes_on_the_results": {"notes": ["HSE06 with spin–orbit coupling wasn't run, since so plain a metal would have no gap with it either."]}, "run_times": {"this_property": ["HSE06 single point with band energies (6 atoms, 180 k-points, bands at 10 k-points): 37 s on 16 vCPUs (Intel Xeon)."]}}